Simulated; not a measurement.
{"title": "Sc dissolved in Nb₂N", "series": ["Guests in Nb₂N, on the Nb site", "Sc in conducting nitrides, on a metal's site"], "method": "Plane-wave PAW DFT in our DFT code, in a neutral periodic cell of the ideal crystal, of fixed size, at 0 K, with no zero-point energy or spin–orbit coupling. The learned potential PET-OMat-S 1.0 proposed starting structures, and gives none of the values. r²SCAN relaxed them with quicker settings: a 2×2×2 k-mesh, a smearing of 0.2 eV, coarser grids, larger cores for a host's late metals, and plane waves that fade out around 390 eV. r²SCAN's energies are single points at those structures, on a 6×6×6 mesh (interpolated from a coarser one) with that cutoff at 510 eV and a search for lower electronic and magnetic states, and are extrapolated from a smearing of 0.1 eV to none. PBEsol, RPBE and optB86b-vdW gave single points on the coarse mesh, with spin only where r²SCAN has moments and with those structures stretched to each one's own lattice, and take r²SCAN's correction for the mesh.", "definitions": "A solution energy is that of putting one guest atom in the crystal, and is positive where that costs energy. The guest comes from hexagonal close-packed Sc. A removed host atom goes to a reservoir at either of two limits. Each is where the host meets that pure element (body-centred cubic Nb; N₂ gas) or, if that comes first, where the other element's vacancies cost nothing. Each method has its own limits, which are named as in r²SCAN. These are outer bounds, which ignore antisites, the host's other compounds and any that the guest would form. A relaxation volume is by how much the defect would swell the crystal at a fixed shape (which the bulk modulus also assumes), from the cell's pressure. The strain energy is roughly what that swelling would take off the solution energy, and hasn't been taken off. A route's highest saddle includes the making of any vacancy, and so is its activation energy in equilibrium, along its easiest direction. Routes and sites that aren't listed aren't compared, and may be lower.", "known_errors": "These solution energies haven't been checked against measurements. In compounds, activation energies were on average 51% off the measured ones, and 9 of 10 were too high. That misses our mark for the values. In tests, a final mesh 1.6 times as dense moved 9 solution energies by 0.03 eV on average (0.9% of their size, and 0.06 eV at most). Cells of twice the size moved 15 solution energies by 0.05 eV on average (1.4% of their size, and 0.19 eV at most). VASP in our DFT code's place moved 9 solution energies by 0.01 eV on average (0.3% of their size, and 0.03 eV at most).", "host": {"name": "Nb₂N", "structure": "ε-Fe₂N type, a hexagonal metal with half its octahedral holes filled", "space_group": "P-31m (162)", "r²SCAN lattice constants, Å": [5.304, 5.304, 4.977], "r²SCAN bulk modulus, GPa": 270, "supercell": "108 sites, at least 11.72 Å from their images", "formation energy, eV per atom": {"r²SCAN": -1.05, "PBEsol": -1.07, "RPBE": -0.81, "optB86b-vdW": -1.05}, "r²SCAN mean Bader charges, e": {"Nb": 0.89, "N": -1.78}, "r²SCAN chemical potentials, in eV from the pure elements'": {"Nb-rich": {"Nb": 0.0, "N": -3.15}, "N-rich": {"Nb": -1.58, "N": 0.0}}}, "sites": {"on the Nb site": {"solution energy, eV": {"against pure Nb": {"r²SCAN": -0.74, "PBEsol": -0.64, "RPBE": -0.59, "optB86b-vdW": -0.7}, "Nb-rich": {"r²SCAN": -0.74, "PBEsol": -0.64, "RPBE": -0.59, "optB86b-vdW": -0.7}, "N-rich": {"r²SCAN": -2.32, "PBEsol": -2.25, "RPBE": -1.8, "optB86b-vdW": -2.27}}, "agreement": "r²SCAN, PBEsol, RPBE and optB86b-vdW put its value against pure Nb from -0.74 to -0.59 eV, a spread of 20% of r²SCAN's value.", "in r²SCAN": {"guest's nearest atoms' distances, Å": {"N": [2.19, 2.19, 2.2]}, "guest's Bader charge, e": 1.5, "guest's Bader volume, Å³": 9.9, "guest's moment, μB": 0.0, "relaxation volume, Å³": 1.4, "those distances in the perfect crystal, Å": {"N": [2.16, 2.17, 2.17]}, "guest's distance from the site, Å": 0.01, "largest move of a host atom, Å": 0.04, "strain energy of the fixed cell, eV": 0.0, "atoms around the guest (x y z from it, Å)": "N -0.91 -1.55 -1.26; N 1.79 0.01 -1.26; N -0.91 1.57 1.26; Nb -1.77 0.01 2.47; Nb 0.88 1.54 2.47; Nb 0.88 -1.53 -2.49; Nb 2.66 -1.51 0.01; Nb -0.02 -3.06 0.01; Nb 0.89 -1.55 2.51; Nb 2.67 1.55 -0.02; Nb -2.68 -1.53 -0.02; Nb 0.91 1.53 -2.52; Nb 0.00 3.09 0.02; Nb -2.68 1.54 0.02; Nb -1.78 -0.02 -2.52"}}}, "compared": {"Nb-rich": {"each route's highest saddle over the guest on its lowest site, eV": {"by Nb vacancies": {"r²SCAN": 6.13, "PBEsol": 6.44, "RPBE": 5.7, "optB86b-vdW": 6.24}}}, "N-rich": {"each route's highest saddle over the guest on its lowest site, eV": {"by Nb vacancies": {"r²SCAN": 4.55, "PBEsol": 4.83, "RPBE": 4.48, "optB86b-vdW": 4.67}}}}, "run_times": ["r²SCAN relaxation of the perfect supercell, in our DFT code (108 atoms): 61 s on 16 vCPUs (AMD EPYC).", "r²SCAN single points at the full cutoff, on the fine mesh with a search for lower electronic states, and on the coarse mesh, in our DFT code (108 atoms): 679 s on 16 vCPUs (AMD EPYC).", "single points in PBEsol, RPBE, optB86b-vdW, in our DFT code (108 atoms): 146 s on 8 vCPUs (AMD EPYC).", "relaxations of a reference crystal or molecule in each functional, in our DFT code, 8 runs (1 to 9 atoms): 7 to 87 s each on 8 vCPUs (AMD EPYC).", "a search for single sites' forms with the learned potential PET-OMat-S 1.0, which only proposes structures (108 atoms): 79 s on 4 vCPUs (AMD EPYC).", "r²SCAN relaxations of one site, in our DFT code (108 atoms): 87 s on 8 vCPUs (AMD EPYC 9755).", "r²SCAN single points at the full cutoff, on the fine mesh with a search for lower electronic states, and on the coarse mesh, in our DFT code (108 atoms): 32 s on one H100.", "single points in PBEsol, RPBE, optB86b-vdW, in our DFT code (108 atoms): 17 s on one H100."]}